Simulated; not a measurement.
{"formula": "Ca2Zn3Al4Sn", "space_group": "P-4m2", "property": "Bader charges", "method": {"name": "r²SCAN, with Bader's analysis of the density", "program": "our DFT code", "known_error": "In our tests on over 100 crystals, our DFT code's and VASP's mean charges of an element differed by 0.01 e in the median, and by about 0.3 e at most, in perchlorates, where our DFT code's match a calculation with all the electrons."}, "notes": ["Sites are numbered by element in the order of the structure's list, and are given only where an element's atoms differ by 0.05 e or more.", "A Bader charge is not an oxidation state: in a salt it's usually smaller, and in an alloy it also counts how the atoms share the space.", "Our own script averages the atoms' charges, and gives any maximum of the density on a bond between two like atoms of a non-metal or metalloid to those atoms.", "Electrons between the atoms, as in an electride, count as an atom's unless the density has a maximum there.", "The values leave out spin–orbit coupling."], "structure": {"cell": {"a": 4.229, "c": 11.383}, "sites": [["Ca", "2g", 0, 0.5, 0.2637], ["Zn", "1a", 0, 0, 0], ["Zn", "2g", 0, 0.5, 0.6331], ["Al", "1c", 0.5, 0.5, 0.5], ["Al", "1d", 0, 0, 0.5], ["Al", "2g", 0, 0.5, 0.85], ["Sn", "1b", 0.5, 0.5, 0]], "relaxed_in": "r²SCAN", "starting_structure": "a calculated one from the Alexandria database"}, "values": {"mean_charges_e": {"Ca": 1.37, "Zn": -1.36, "Al": 0.67, "Sn": -1.36}, "charges_of_unlike_sites_e": {"Zn1": -0.53, "Zn2": -1.77, "Al1": 0.72, "Al2": 0.71, "Al3": 0.63}, "mean_basin_volumes_Å3": {"Ca": 14.8, "Zn": 25.5, "Al": 16.2, "Sn": 32.5}}, "ground_state": {"method": "r²SCAN", "program": "our DFT code", "energy_above_hull_meV_per_atom": 63, "magnetic_order": "none"}, "run_times": {"this_property": ["Our DFT code, r²SCAN single point with Bader charges (10 atoms, 432 k-points): 30 s on 4 vCPUs (AMD EPYC)."]}}